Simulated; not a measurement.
{"formula": "SrCuV2O7", "space_group": "Pnma", "property": "magnetic ground state among collinear orders", "method": {"name": "r²SCAN", "program": "dft", "known_error": "On insulators without a U in our tests, it told rightly whether a magnet has a net moment or is an antiferromagnet in 124 of 135, missed measured ordered moments by 0.4 μB on average, and gave an order to 9 of 22 that really have none. Its competing phases and elements may have used one too. Put on one zero, their energies agreed within 0.13 meV per atom in nine of ten, but about one magnetic run in fifty ended in another state."}, "notes": ["The moments are spins alone, and a site's is that within a sphere whose radius is about 0.4 of its atom's shortest bond.", "A label such as O4 counts that element's sites, in the structure's order."], "caution": "Some of these results are doubtful; see the notes after them.", "structure": {"cell": {"a": 14.441, "b": 5.453, "c": 7.409}, "sites": [["Sr", "4c", 0.2, 0.25, 0.1184], ["Cu", "4c", 0.1368, 0.25, 0.6116], ["V", "4c", 0.3887, 0.25, 0.8571], ["V", "4c", 0.4111, 0.25, 0.3865], ["O", "4c", 0.0247, 0.25, 0.1342], ["O", "4c", 0.3696, 0.25, 0.6175], ["O", "4c", 0.4945, 0.25, 0.9265], ["O", "8d", 0.1417, 0.0008, 0.7959], ["O", "8d", 0.1713, 0.4982, 0.4357]], "relaxed_in": "r²SCAN", "starting_structure": "a measured one from the Crystallography Open Database"}, "values": {"magnetic_order": "ferromagnetic", "kind_of_order_is_decided_in_this_method": false, "net_moment_μB_per_formula_unit": 1.0, "magnetisation_T": 0.08, "site_moments_μB": {"Cu": 0.68, "O4": 0.05, "O5": 0.06}, "list_of_orders": [{"order": "parallel spins", "energy_meV_per_magnetic_atom": 0}, {"order": "spins opposed in none of the Cu–Cu pairs at 5.08 Å and half at 5.64 Å", "energy_meV_per_magnetic_atom": 0.2}, {"order": "spins opposed in none of the Cu–Cu pairs at 5.08 Å and all at 5.64 Å", "energy_meV_per_magnetic_atom": 0.2}, {"order": "spins opposed in half of the Cu–Cu pairs at 5.08 Å and half at 5.64 Å", "energy_meV_per_magnetic_atom": 0.4}, {"order": "spins opposed in all of the Cu–Cu pairs at 5.08 Å and half at 5.64 Å", "energy_meV_per_magnetic_atom": 0.5}]}, "ground_state": {"method": "r²SCAN", "program": "dft", "energy_above_hull_meV_per_atom": 7}, "notes_on_the_results": {"notes": ["By their coarse meshes of k-points, the list's energies can be several meV off.", "The lowest orders that were compared lie within 1 meV per magnetic atom of each other, so in this method the crystal would order only below about 10 K, if at all, unless other pairs of spins couple more strongly.", "The magnetic order is undecided, since the lowest states are too close to rank with confidence. One of them has opposed spins and no net moment, and the values are for another.", "This is the lowest state found from ten collinear starts. The list's distances and energies, per Cu, are from rougher runs with fewer k-points, on the structure relaxed from parallel spins. In the rougher runs, an opposed order at +1.3 meV per Cu has a gap in r²SCAN that is 0.11 eV wider than parallel spins'. The list leaves out further states, from +0.6 up.", "Without a U, the gap in r²SCAN of a compound with moments on an open d shell can be several times too narrow."]}}